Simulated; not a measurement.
{"what": "Modifying a surface, as before an etch: added O, on bare Nb(100)", "coverage": "1 O atom in the cell, which is 1.2 per nm², or 1/8 for each (1×1) cell of the unreconstructed face", "series": "The coverage changes, through 1, 2, 4, 6, 8, 12, 16 and 24 in the cell.", "method": "Plane-wave PAW DFT in our DFT code, with a smooth cutoff centred on 570 eV, a shifted 4×4 mesh, a dipole correction, and Gaussian smearing of 0.2 eV, extrapolated to zero. Slabs and gases were relaxed in r²SCAN+rVV10. RPBE and rev-vdW-DF2 are single points on the r²SCAN+rVV10 structures and lattice, and of those only rev-vdW-DF2 has dispersion. The cell keeps the untreated lattice, so a modified layer can be strained. Energies have no zero-point, thermal or spin–orbit terms, and none is a barrier. Each slab's energy had a search for lower electronic states, spin-polarised ones included. Each gas is the lowest of a few shapes, in each functional's own lowest spin, which needn't be the measured ground state.", "starting_surface": "Nb₅₆, over 86.8 Å². The slab was cut from the bulk crystal, with 7 atomic layers. The lowest 2 are held at the bulk's places.", "search": "Basin hopping with short anneals, on the learned potentials PET-MAD-XS and PET-MAD-S (1.6), which have no spin, tried 6,525 structures, with the added atoms on the surface, in its bonds and beneath it. The surface's own atoms could move, but none was added or lost. A structure didn't count if a molecule had come off, if two like added atoms had bonded, if one lay among the held atoms, or if it stood over 6 Å above the starting top. DFT calculated 5 of them and relaxed 2, with PET-MAD-S choosing the optimiser's steps. The lowest in this cell needn't be the real surface's form, nor one that it can reach.", "known_errors": "This kind's check against measurements passed for structures, and missed for energies and levels. In r²SCAN+rVV10, 25 bond lengths of adatoms on metals, Si and Ge were off by a mean 1.3% (0.03 Å), and the commonest site was right in all 30 layers, though for I on Ni(100) the lowest structure was a rebuilt one, and not the measured overlayer. It overbound H, O, Cl and I on metals by a mean 12% of the bond to the free atom (0.41 eV in 14 cases, against a mark of 8%), and by 28% in the four with a halogen. On those 14, rev-vdW-DF2 erred by 12% and RPBE by 5%. They take the lowest calculated coverage, which can be below the measured one. In r²SCAN+rVV10, eight changes of a work function, ionisation energy or electron affinity were off by a mean 38% (0.51 eV, against a mark of 25%), and 11 of 12 measured signs were right. The largest error was 87% (2.6 eV), for O on diamond, where the search found a rebuilt layer that the real surface needn't have. Against nine measured enthalpies of reactions among main-group gases, the bare electronic energies were off by a mean 2% (0.16 eV) in r²SCAN+rVV10, 8% in RPBE, 5% in rev-vdW-DF2 and 2% in HSE06. Against four of tungsten's fluorides, which also lack spin–orbit coupling, r²SCAN+rVV10 overbound by a mean 7% (0.9 eV). Removal energies haven't been checked against measurements, and aren't etch rates. They can jump by several eV between coverages, with how well the hole heals. Of about 1,600 whose remaining atoms another calculation also reached, a fifth were over 10% lower with the rest in its lowest known form. RPBE's removal energies can be far below the others'. In one test each on Si, TiN and HfO₂, relaxing the slabs in RPBE at its own volume raised them by 1, 5 and 19% (up to 0.65 eV), which closed under a fifth of that difference. A second search, twice as hard and from another seed, ended over 0.05 eV a cell above or below the first in 3 of 78 plain overlayers, and in 33 of 76 rebuilt layers. Those 33 differed by a median 3% of the mean reaction energy (0.04 eV), and four by over 10%. On the same structures and one k-point, VASP differed from our DFT code by a mean 0.7% in both 173 reaction energies (0.01 eV) and 100 removal energies (0.03 eV).", "doubts": ["Some of these results are doubtful; see the notes after them."], "lowest_structure_in_r²SCAN+rVV10": "The added atoms lie on the surface, and break none of its back bonds.", "reaction_energies_eV (negative is downhill)": [{"reaction": "1/2 O₂(g) → O(surface)", "mean_from_the_starting_surface": {"r²SCAN+rVV10": -5.4, "RPBE": -4.61, "rev-vdW-DF2": -5.13}, "methods_on_its_sign": "they agree"}, {"reaction": "O(g) → O(surface)", "mean_from_the_starting_surface": {"r²SCAN+rVV10": -8.23, "RPBE": -7.51, "rev-vdW-DF2": -8.21}, "methods_on_its_sign": "they agree"}, {"reaction": "H₂O(g) → O(surface) + H₂(g)", "mean_from_the_starting_surface": {"r²SCAN+rVV10": -2.91, "RPBE": -2.25, "rev-vdW-DF2": -2.7}, "methods_on_its_sign": "they agree"}], "taking_off_an_atom": {"about": "The energy to take one atom of the surface into the gas, alone or with ligands from within 5 Å. PET-MAD-S ranked up to 12 unlike atoms that have enough within that reach, mostly with only their own and the nearest others, and DFT relaxed what the easiest of those left behind. That had no further search, so each value is an upper bound on its reaction's energy in this cell. A lone atom was taken from a modified site. Bonds and moves are net changes, since a like atom can drop into the hole. Only these products were tried.", "from_this_surface": [{"leaves_as": "Nb(g)", "its_unpaired_electrons_in_r²SCAN+rVV10": 5, "energy_eV": {"r²SCAN+rVV10": 7.22, "RPBE": 6.62, "rev-vdW-DF2": 7.73}, "methods_on_the_sign": "they agree", "bonds_cut": {"Nb–Nb": 4, "Nb–O": 1}, "atoms_tried": 2, "largest_move_of_the_rest_Å": 0.38, "doubts": ["Some of these results are doubtful; see the notes after them."], "notes_on_the_results": {"doubts": ["It's magnetic in r²SCAN+rVV10 (1.6 μB over all atoms) but hardly or not at all in RPBE, so that may be r²SCAN's known excess of magnetism."]}}], "from_the_starting_surface": [{"leaves_as": "Nb(g)", "its_unpaired_electrons_in_r²SCAN+rVV10": 5, "energy_eV": {"r²SCAN+rVV10": 7.13, "RPBE": 6.56, "rev-vdW-DF2": 7.65}, "methods_on_the_sign": "they agree", "bonds_cut": {"Nb–Nb": 4}, "atoms_tried": 3, "largest_move_of_the_rest_Å": 0.21, "doubts": ["Some of these results are doubtful; see the notes after them."], "notes_on_the_results": {"doubts": ["It's magnetic in r²SCAN+rVV10 (2.5 μB over all atoms) but hardly or not at all in RPBE, so that may be r²SCAN's known excess of magnetism."]}}]}, "the_modified_layer": {"about": "All in r²SCAN+rVV10, as means over each group. For the surface's own atoms, two numbers are the values before and after the modification. Bonds are judged by distance. A back bond joins two of the starting surface's atoms, other than H and terminal groups, and counts as broken once it's 25% longer or another atom has gone into it. ICOHP (more negative for a stronger covalent bond, and not a bond energy) and the bond order ICOBI come from our DFT code's own, still provisional projection, and compare only between bonds of the same elements. Bader's charges are left out where their basins are in doubt. Löwdin's depend on the projection, and show only trends.", "added_atoms": [{"atoms": "1 O, bonded to 5 Nb", "height_over_those_Å": 0.9, "Bader_charge_e": -1.33, "Löwdin_charge_e": -0.7, "O–Nb": {"length_Å": 2.226, "range_Å": [2.21, 2.28], "ICOHP_eV": -2.55, "ICOBI": 0.34}}], "lowest_and_highest_added_atom_over_the_starting_top_Å": [0.62, 0.62], "mean_distance_to_the_nearest_like_added_atom_Å": {"O": 9.32}, "the_surface's_atoms": [{"atoms": "5 Nb, bonded to 1 O of the added atoms", "rise_Å": 0.01, "Bader_charge_e": [-0.08, 0.22], "change_of_Löwdin_charge_e": 0.18, "back_bonds_an_atom": {"before": 5.4, "kept": 5.4}, "kept_back_bonds": {"to": "Nb", "length_Å": [2.799, 2.838], "ICOHP_eV": [-2.08, -1.85], "ICOBI": [0.601, 0.526]}}], "broken_back_bonds_in_the_cell": 0, "the_cell's_net_and_summed_absolute_moments_μB": {"before": [0.0, 4.4], "after": [0.0, 3.8], "note": "3.0 of that last sum lies on the held atoms at the slab's back, and not in the modified layer."}}, "levels_eV": {"work_function_before_and_after": {"r²SCAN+rVV10": [3.66, 3.55], "RPBE": [3.42, 3.33], "rev-vdW-DF2": [3.86, 3.78]}, "its_change": {"r²SCAN+rVV10": -0.11, "RPBE": -0.09, "rev-vdW-DF2": -0.09}}, "other_structures": {"others_that_r²SCAN+rVV10_relaxed_to_within_0.01_to_0.2_eV_a_cell": 0}, "structure": {"about": "Relaxed in r²SCAN+rVV10, in Cartesian Å, and without its 32 deepest atoms.", "cell": [[9.317, 0.0, 0.0], [0.0, 9.317, 0.0], [0.0, 0.0, 29.0]], "added": ["O 4.66 9.29 12.32"], "others": ["Nb 4.66 2.12 11.77", "Nb 4.66 7.15 11.77", "Nb 6.80 9.30 11.77", "Nb 2.52 9.30 11.77", "Nb 0.00 7.05 11.73", "Nb 0.00 2.23 11.73", "Nb 6.91 4.64 11.73", "Nb 2.41 4.64 11.73", "Nb 0.00 4.64 10.33", "Nb 0.00 9.30 10.28", "Nb 4.66 4.64 10.28", "Nb 6.98 6.98 10.28", "Nb 2.34 6.98 10.28", "Nb 2.34 2.30 10.28", "Nb 6.98 2.30 10.28", "Nb 4.66 9.30 10.04", "Nb 6.99 4.65 8.67", "Nb 2.33 4.65 8.67", "Nb 0.00 6.98 8.67", "Nb 0.00 2.32 8.67", "Nb 7.01 9.31 8.56", "Nb 4.66 2.34 8.56", "Nb 2.31 9.31 8.56", "Nb 4.66 6.96 8.56"]}, "notes_on_the_results": {"doubts": ["It's magnetic in r²SCAN+rVV10 (3.8 μB over all atoms) but hardly or not at all in RPBE, so that may be r²SCAN's known excess of magnetism.", "Of the starting surface: It's magnetic in r²SCAN+rVV10 (4.4 μB over all atoms) but hardly or not at all in RPBE, so that may be r²SCAN's known excess of magnetism."]}, "run_times": ["r²SCAN+rVV10 relaxation of the starting surface in our DFT code, with other functionals' single points (56 atoms): 2,202 s on 32 vCPUs (AMD EPYC).", "r²SCAN+rVV10 relaxations of a gas in our DFT code, with other functionals' single points, 5 runs (1 to 3 atoms): 29 to 966 s each on 8 vCPUs (AMD EPYC).", "relaxations with the treatment undone, on the learned potential PET-MAD-S (1.6): 39 s on 32 vCPUs (AMD EPYC 9755).", "r²SCAN+rVV10 relaxations of the surfaces that products leave behind, in our DFT code, with other functionals' single points, 2 runs (55 to 56 atoms): 3,825 to 3,962 s each on 32 vCPUs (AMD EPYC 9755, Intel Xeon 6975P-C).", "basin hopping on the learned potentials PET-MAD-XS and PET-MAD-S (1.6), 2 runs (57 atoms): 508 to 948 s each on 16 vCPUs (AMD EPYC).", "r²SCAN+rVV10 relaxations of a coverage's candidates in our DFT code, with other functionals' single points (57 atoms): 8,005 s on 32 vCPUs (AMD EPYC 9755)."]}